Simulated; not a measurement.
{"formula": "Hf7ZrO16", "space_group": "P1", "property": "vacancy", "of": {"defect": "Zr vacancy", "charge": 0}, "method": {"name": "r²SCAN supercell, relaxed in a fixed cell", "program": "dft", "known_error": "In 25 pure metals the vacancy's energy was 0.3 eV from the measured one on average and up to 1.1 eV off, and five vacancies other than O's in compounds with a gap were 0.2 to 1.1 eV too low; no alloy or metallic compound was checked, and of magnetic compounds only two oxides, whose O vacancies were 0.3 and 0.9 eV too high."}, "notes": ["It is in a supercell of 96 atoms that repeats every 10.1 Å.", "In the compound the chemical potential of Zr is at most its element's, and wherever it is lower, the vacancy costs less by as much.", "Only the neutral defect was calculated, though in a crystal with a gap a charged one may cost less.", "The values leave out spin–orbit coupling.", "The remaining notes are on the crystal's structure and ground state.", "The gap in r²SCAN is typically 20 to 30% too narrow, by our tests."], "caution": "Some of these results are doubtful; see the notes after them.", "structure": {"cell": {"a": 7.137, "b": 7.146, "c": 7.276, "alpha": 119.25, "beta": 119.16, "gamma": 90.33}, "sites": [["Hf", "1a", 0, 0, 0], ["Hf", "1a", 0.0167, 0.0165, 0.4999], ["Hf", "1a", 0.0326, 0.5323, 0.5653], ["Hf", "1a", 0.0493, 0.5493, 0.065], ["Hf", "1a", 0.4997, 0.4991, 0.0001], ["Hf", "1a", 0.5324, 0.0313, 0.5646], ["Hf", "1a", 0.5497, 0.0486, 0.0646], ["Zr", "1a", 0.5174, 0.5161, 0.5013], ["O", "1a", 0.0004, 0.8604, 0.6645], ["O", "1a", 0.1216, 0.3709, 0.7642], ["O", "1a", 0.1782, 0.928, 0.3012], ["O", "1a", 0.1861, 0.5481, 0.398], ["O", "1a", 0.3207, 0.1787, 0.1639], ["O", "1a", 0.3693, 0.7268, 0.8975], ["O", "1a", 0.389, 0.1384, 0.8005], ["O", "1a", 0.4096, 0.6602, 0.2634], ["O", "1a", 0.5011, 0.359, 0.6654], ["O", "1a", 0.6224, 0.8726, 0.7653], ["O", "1a", 0.6784, 0.4272, 0.2992], ["O", "1a", 0.6877, 0.0481, 0.3991], ["O", "1a", 0.8202, 0.6811, 0.1643], ["O", "1a", 0.8688, 0.2279, 0.8988], ["O", "1a", 0.8918, 0.6402, 0.802], ["O", "1a", 0.9104, 0.1598, 0.2646]], "relaxed_in": "r²SCAN", "starting_structure": "an ordered model of a disordered alloy, made by putting other elements into a structure from the Materials Project or the Crystallography Open Database and relaxing it with the learned potential PET-OMat"}, "values": {"formation_energy_with_its_atom_put_in_its_element_eV": 15.8, "the_same_with_no_atom_moved_eV": 18.5, "element_as": "ω-Zr (space group P6/mmm, lower in r²SCAN than its usual form)", "change_of_net_moment_muB": 2.0}, "ground_state": {"method": "r²SCAN", "program": "dft", "energy_above_hull_meV_per_atom": 20, "magnetic_order": "none"}, "notes_on_the_results": {"notes": ["Relaxing moves the nearest atoms: 7 O by between 0.47 Å inwards and 0.60 Å outwards. That counts only the distance from the site, and the whole move is up to 1.09 Å. The distances that shorten by 0.4 Å or more, to under 3.6 Å, are 1 O–O from 2.73 to 1.34 Å, 1 Hf–O from 3.42 to 2.60 Å, 1 Hf–O from 3.70 to 2.92 Å, 1 Hf–O from 4.02 to 3.24 Å, 1 O–O from 2.81 to 2.22 Å, 1 O–O from 2.97 to 2.56 Å and 4 more, which may include new bonds.", "The crystal's gap in r²SCAN is 4.77 eV, and the vacancy leaves 2.0 empty states in it, about 1.2 eV above the valence band. Its filled levels lie up to about 0.1 eV above the valence band.", "Many real oxides, nitrides and halides trap a hole on one or two anions beside a cation's vacancy, and a functional without exact exchange tends to spread it. So such a vacancy's empty levels may lie much deeper in the gap, and nothing here shows that it is a shallow acceptor.", "A learned potential (PET-OMat) gave DFT its first guess. It also pushed the atoms around this vacancy to look for other minima, and the lowest that it reached in that way led DFT to the form that counts. Such a search can miss a still lower one. Six further starting structures for DFT had a new bond or two between the vacancy's anions. Those gave no clearly lower form. Also relaxed: the same site from a starting structure with bonded anions, 0.36 eV higher (its largest move is O's 2.31 Å, its shortest new contact is O–O at 1.42 Å and its highest filled level lies about 0.7 eV above the valence band); the same site from the undistorted crystal, 0.87 eV higher (its largest move is O's 1.07 Å and its shortest new contact is O–O at 1.48 Å); the same site from a starting structure with bonded anions, 1.21 eV higher (its largest move is O's 1.68 Å and its shortest new contact is O–O at 1.41 Å); the same site from a starting structure with bonded anions, 1.67 eV higher; the same site from a starting structure with bonded anions, 1.73 eV higher; the same site from a starting structure with bonded anions, 2.55 eV higher; the same site from a starting structure with bonded anions, 2.71 eV higher."]}, "run_times": {"this_property": ["The learned potential PET-OMat, relaxations of a supercell with a vacancy (95 atoms, 1 defect position): 83 s on 16 vCPUs (Intel Xeon).", "r²SCAN relaxation in a fixed cell, 12 runs (8 k-points): from 84 s (96 atoms, 6 steps) to 5.5 min (95 atoms, spin-polarised, 10 steps) on 16 vCPUs (AMD EPYC), summing to 39 min.", "r²SCAN single point, 22 runs: from 26 s (24 atoms, 108 k-points) to 5.2 min (95 atoms, 3×3×3 k-mesh, spin-polarised) on 16 vCPUs (AMD EPYC), summing to 43 min.", "r²SCAN single point (24 atoms, 32 k-points): 35 s on 4 vCPUs (AMD EPYC).", "Together these used 22 vCPU-hours.", "Its runs, timed or not, include those on the perfect crystal, but not any shared ones behind its element's energy."]}}